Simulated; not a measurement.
{"material": "amorphous Ga₂O₃", "defect": "Ta in place of Ga", "method": "These results are calculated by density functional theory, in the hybrid HSE06 unless a key names another functional. The film is modelled by 6 periodic cells, with no surface, which were chosen from 8 for a low energy and a wide gap. First the learned potential PET-MAD-S 1.6 quenched them from the melt at about 50 K/ps, with springs to keep hot anions from pairing. r²SCAN then aged each by keeping whichever of over 100 local disturbances lowered it, and r²SCAN+rVV10 relaxed it to zero stress. Plain r²SCAN then relaxed its atoms once more. Each site is a random Ga atom of a cell. The film only relaxes about the defect, and isn't melted or annealed with it, so an impurity that was there during growth may be bonded otherwise. Our plane-wave PAW DFT code relaxed each charge at fixed volume and spin, first in r²SCAN (500 eV) from distorted starts and from the neighbouring charges' structures, and then in HSE06 (450 eV) from the best of those, at the k-point (¼, ¼, ¼), with Γ too for the band edges. Spin–orbit coupling and zero-point motion are left out. Charged cells have Kumagai and Oba's correction, and vertical levels that of Gake et al., both in our own code, with the film's dielectric constants from perturbation theory in r²SCAN, at Γ in one to three of its cells.", "known_error": "In our tests, mostly on vacancies, H and main-group guests in oxides and nitrides, a site's thermodynamic level in HSE06 moved by 0.05 eV in VASP at the same structures (root mean square), by 0.2 in a cell four times as large, and by 0.2 with 60% more starts, which moved a mean of six sites by 0.1. Most hardly moved, and a few by 1 eV or more. Those starts moved HSE06's vertical levels by 0.4 eV, and formation energies in both HSE06 and r²SCAN by 0.2, apart from two sites in Si₃N₄. Where we compared them, HSE06's gaps of such cells lay from about 1.5 eV under measured ones (SiO₂ and AlN) to about 1 over (Nb₂O₅), so whether a level near an edge is in a real film's gap isn't settled.", "check_against_measurements": "In HSE06, eleven vertical levels in amorphous oxides were 0.9 eV from measured absorption, photoemission and detrapping energies (root mean square), which misses our bar of 0.6, though an absorption also has the attraction that these leave out. The error in a change was 1.2 eV, against 2.1 for predicting none. HSE06's thermodynamic levels in two silicate glasses failed against redox potentials in melts: under 80% of pairs were in order, and changes were worse than predicting none. A melt compensates each charge and these cells don't, and the errors follow the defect's charge, by about 1 eV for each unit.", "definitions": "A level is the Fermi level at which two relaxed charges are equal in energy, whatever barrier lies between them. A vertical level keeps the atoms of its first charge, and has no attraction between electron and hole. Each method's edges are its own highest filled and lowest empty levels of the same cell with nothing added. They can be tail states, and they and the film's own traps can lie on the miscoordinated atoms that a fast quench leaves. U is the level at which a charge gains an electron less that at which it loses one. It is given only at sites where every carrier is on or beside the defect, and the spin on the Ta changes in both steps with no bond between anions made or broken, so its mean needn't be the difference of the mean levels. A carrier counts as spread if under about half of it lies in a sphere of 15 atoms' volume. So small a cell can't hold a shallow, hydrogen-like state. A state with no unpaired electron is spin-restricted. Each method has its own state of each charge, which is the lowest that it found, except that one with a spread carrier has to be 0.7 eV lower to count, and one with a carrier trapped elsewhere 0.5 eV. Charges that weren't tried can be lower, as the film itself can trap further carriers. A bond is any contact within 0.45 Å of the covalent radii's sum that no third atom bridges at over 80°. Formation energies have the Fermi level at the method's own valence edge, and exchange atoms with bcc Ta and α-Ga. They leave out what the glass itself gained, where undoing the defect shows a gain. If the Ta held all the change, its formal valence would be the charge plus 3. An atom's spin or share is that in its Voronoi cell.", "charges_tried": ["+2", "+1", "0", "−1"], "site": "6 of 6", "place_angstrom": [8.25, 4.19, 0.0], "bonds_of_the_Ga_that_was_there_in_r2scan": "O at 1.93, O at 1.94, O at 1.97, O at 2.01, O at 2.05, O at 2.08 Å", "the_host_cells_atoms_by_number_of_bonds_in_r2scan": {"Ga": {"4": 22, "5": 18, "6": 2}, "O": {"2": 3, "3": 56, "4": 4}}, "structure_before_relaxing_made_from_the_r2scan_host": {"lattice_angstrom": [[10.767, -0.296, 0.068], [-0.297, 10.896, -0.041], [0.068, -0.041, 10.843]], "positions_angstrom": {"Ga1": [1.14, 9.29, 4.59], "Ga2": [8.13, 7.17, 9.25], "Ga3": [4.79, 4.86, 0.23], "Ga4": [2.76, 0.01, 2.78], "Ga5": [1.93, 0.48, 8.75], "Ga6": [10.46, 2.01, 8.88], "Ga7": [9.62, 10.47, 2.36], "Ga8": [2.63, 6.65, 9.75], "Ga9": [4.43, 1.13, 6.6], "Ga10": [5.37, 4.27, 3.19], "Ga11": [-0.05, 8.77, 7.74], "Ga12": [5.37, 4.88, 6.39], "Ga13": [1.69, 6.55, 6.71], "Ga14": [8.33, 4.07, 7.97], "Ga15": [5.57, 1.28, 2.25], "Ga16": [6.08, 7.31, 3.98], "Ga17": [6.95, 11.04, 4.67], "Ga18": [4.02, 10.32, 0.0], "Ga19": [9.45, 6.31, 5.85], "Ga20": [6.28, 8.05, 6.69], "Ga21": [5.65, 3.15, 8.64], "Ga22": [2.65, 7.14, 3.75], "Ga23": [8.39, 2.48, 2.87], "Ga24": [3.41, 2.12, 11.18], "Ga25": [9.33, 2.96, 5.45], "Ga26": [10.01, 5.32, 2.82], "Ga27": [4.48, 9.49, 4.92], "Ga28": [5.53, 7.92, 10.11], "Ga29": [7.33, 6.42, 1.52], "Ga30": [8.85, 9.33, 5.57], "Ga31": [0.51, 1.8, 3.92], "Ga32": [7.67, 0.89, 7.79], "Ga33": [1.18, 8.7, 1.13], "Ga34": [2.63, 3.78, 7.97], "Ga35": [0.85, 4.3, 10.81], "Ga36": [6.8, 9.46, 1.71], "Ga37": [7.45, 1.35, 10.71], "Ga38": [3.2, 9.1, 7.88], "Ga39": [9.34, 10.01, 10.29], "Ga40": [2.76, 3.79, 5.13], "Ga41": [2.18, 4.18, 2.38], "O42": [0.66, 10.89, 3.37], "O43": [6.39, 8.95, 4.95], "O44": [4.17, 9.08, 9.45], "O45": [4.62, 4.16, 4.86], "O46": [1.85, 3.05, 0.83], "O47": [8.11, 0.2, 9.44], "O48": [8.92, 5.49, 1.32], "O49": [6.5, -0.11, 2.95], "O50": [2.04, 2.83, 3.69], "O51": [9.03, 2.27, 7.66], "O52": [2.38, 5.37, 3.85], "O53": [0.07, 2.28, 5.57], "O54": [6.5, 7.65, 8.47], "O55": [3.31, 2.58, 6.48], "O56": [-0.04, 7.01, 7.15], "O57": [5.67, 0.92, 0.41], "O58": [4.03, 4.42, 1.88], "O59": [1.33, 8.23, 2.96], "O60": [5.92, 6.48, 5.75], "O61": [3.74, 1.43, 2.11], "O62": [6.7, 3.9, 7.17], "O63": [8.67, 10.06, 3.92], "O64": [8.17, 10.5, 0.97], "O65": [7.73, 10.59, 6.42], "O66": [5.39, 0.42, 5.21], "O67": [0.04, 0.58, 9.38], "O68": [8.01, 1.86, 4.66], "O69": [8.22, 2.55, 1.02], "O70": [10.43, 9.47, 0.98], "O71": [10.1, 3.4, 10.07], "O72": [6.35, 2.79, 2.83], "O73": [1.39, 9.46, 8.58], "O74": [2.65, 9.86, 1.26], "O75": [4.5, 3.23, 10.19], "O76": [6.45, 5.7, 3.11], "O77": [9.35, 8.56, 9.07], "O78": [8.32, 7.74, 6.36], "O79": [4.35, 6.46, 10.46], "O80": [1.32, 7.36, -0.02], "O81": [1.92, 4.76, 6.51], "O82": [9.19, 4.58, 6.39], "O83": [7.26, 7.95, 2.61], "O84": [0.71, 5.12, 1.68], "O85": [3.22, 0.03, 7.41], "O86": [4.56, 8.86, 6.66], "O87": [2.82, 10.2, 4.4], "O88": [4.4, 4.49, 7.96], "O89": [2.01, 4.9, 9.48], "O90": [1.53, 2.37, 8.52], "O91": [10.02, 1.42, 2.63], "O92": [5.3, 9.14, 0.75], "O93": [4.32, 7.93, 3.7], "O94": [5.84, 1.42, 7.87], "O95": [7.25, 7.6, 0.01], "O96": [9.37, 3.82, 3.69], "O97": [3.19, 0.66, 10.14], "O98": [7.31, 2.98, 9.57], "O99": [10.65, 9.31, 6.05], "O100": [2.78, 7.21, 8.01], "O101": [6.56, 5.01, 0.49], "O102": [8.53, 5.39, 9.23], "O103": [2.04, 7.79, 5.41], "O104": [9.96, 6.56, 4.15], "Ta105": [8.25, 4.19, 0.0]}}, "gap_in_hse06_ev": 3.7, "gap_in_r2scan_ev": 2.48, "levels": [{"charges": "+2/+1", "above_valence_edge_in_hse06_ev": 3.73, "below_conduction_edge_in_hse06_ev": -0.03, "notes_on_hse06": ["Here it lies above the conduction edge, so charge +1 is at best metastable."]}, {"charges": "+1/0", "above_valence_edge_in_hse06_ev": 4.0, "below_conduction_edge_in_hse06_ev": -0.3, "notes_on_hse06": ["Here it lies above the conduction edge, so charge 0 is at best metastable."]}, {"charges": "0/−1", "above_valence_edge_in_hse06_ev": null, "below_conduction_edge_in_hse06_ev": null, "notes_on_hse06": ["Here there is no value, as a carrier is spread over the cell at charge −1."]}], "vertical_levels": [{"from_charge": "+1", "to_charge": "+2", "above_valence_edge_in_hse06_ev": 2.68, "below_conduction_edge_in_hse06_ev": 1.02}, {"from_charge": "0", "to_charge": "+1", "above_valence_edge_in_hse06_ev": 2.61, "below_conduction_edge_in_hse06_ev": 1.09}], "u_by_charge_in_hse06_ev": {"+1": 0.27}, "states_in_hse06": [{"charge": "+2", "unpaired_electrons": 0, "lowest_of_the_charges_tried_at_fermi_levels": "throughout the gap", "formation_energy_in_r2scan_ev": -6.14, "correction_included_in_hse06_ev": 0.95, "bonds_of_the_added_Ta": "O at 1.90, O at 1.94, O at 1.95, O at 1.99, O at 2.05, O at 2.09 Å", "unpaired_electrons_tried_in_either_method": [0], "starts": {"HSE06": 1, "r²SCAN": 6}, "largest_force_ev_per_angstrom": 0.039, "relaxed_positions_of_atoms_that_moved_over_0.15_angstrom": {"Ga37": [7.51, 0.94, 10.91]}}, {"charge": "+1", "unpaired_electrons": 1, "carriers": "on or beside the defect", "correction_included_in_hse06_ev": 0.32, "bonds_of_the_added_Ta": "O at 1.98, O at 1.99, O at 2.04, O at 2.05, O at 2.08, O at 2.11 Å", "atoms_with_most_spin": [{"atom": "Ta105", "spin": 0.67}], "other_minima": [{"uncorrected_energy_over_this_in_hse06_ev": 0.06, "unpaired_electrons": 1, "carriers": "some spread over the cell"}], "unpaired_electrons_tried_in_either_method": [1], "starts": {"HSE06": 2, "r²SCAN": 9}, "largest_force_ev_per_angstrom": 0.047, "relaxed_positions_of_atoms_that_moved_over_0.15_angstrom": {"Ga37": [7.46, 1.16, 10.75]}}, {"charge": "0", "unpaired_electrons": 0, "carriers": "on or beside the defect", "formation_energy_in_r2scan_ev": -0.22, "bonds_of_the_added_Ta": "O at 2.00, O at 2.00, O at 2.03, O at 2.04, O at 2.19, O at 2.19, Ga at 2.54 Å", "other_minima": [{"uncorrected_energy_over_this_in_hse06_ev": 0.12, "unpaired_electrons": 2, "carriers": "some away from the defect"}, {"uncorrected_energy_over_this_in_hse06_ev": 0.38, "unpaired_electrons": 2}], "unpaired_electrons_tried_in_either_method": [0, 2], "starts": {"HSE06": 3, "r²SCAN": 13}, "largest_force_ev_per_angstrom": 0.032, "relaxed_positions_of_atoms_that_moved_over_0.15_angstrom": {"Ga2": [8.14, 7.37, 9.28], "Ga14": [8.43, 4.26, 8.05], "Ga37": [7.4, 1.11, 10.84], "O57": [5.57, 0.83, 0.51], "O62": [6.75, 4.0, 7.29], "O76": [6.38, 5.72, 2.97], "O77": [9.37, 8.71, 9.02], "O98": [7.08, 2.69, 9.79], "O101": [6.6, 5.04, 0.28], "O102": [8.83, 5.75, 9.31], "Ta105": [8.27, 4.08, -0.26]}}, {"charge": "−1", "unpaired_electrons": 1, "carriers": "some spread over the cell", "bonds_of_the_added_Ta": "O at 2.00, O at 2.00, O at 2.02, O at 2.04, O at 2.19, O at 2.19, Ga at 2.54 Å", "atoms_with_most_spin": [{"atom": "Ta105", "spin": 0.05}], "other_minima": [{"uncorrected_energy_over_this_in_hse06_ev": 0.39, "unpaired_electrons": 3}], "unpaired_electrons_tried_in_either_method": [1, 3], "starts": {"HSE06": 5, "r²SCAN": 13}, "largest_force_ev_per_angstrom": 0.015, "relaxed_positions_of_atoms_that_moved_over_0.15_angstrom": {"Ga2": [8.14, 7.38, 9.27], "Ga14": [8.42, 4.26, 8.06], "Ga37": [7.4, 1.12, 10.85], "O57": [5.57, 0.83, 0.51], "O62": [6.74, 4.0, 7.29], "O76": [6.38, 5.72, 2.97], "O77": [9.37, 8.71, 9.02], "O98": [7.07, 2.69, 9.79], "O101": [6.6, 5.04, 0.27], "O102": [8.83, 5.75, 9.31], "Ta105": [8.26, 4.08, -0.26]}}]}